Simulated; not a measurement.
{"formula": "BiCuW2O8", "space_group": "P-1", "property": "spontaneous polarisation and its reversal", "method": {"name": "the symmetry of the structure as r²SCAN relaxed it, within 0.03 Å", "program": "dft", "known_error": "A shallow polar well can be lost in this method, as that of SbSI, a real ferroelectric, was in our tests."}, "notes": ["The values leave out spin–orbit coupling.", "The remaining notes are on the crystal's structure and ground state.", "A measured crystal that otherwise matches it is reported with a distortion to a lower symmetry, which the calculated one lacks.", "r²SCAN binds monovalent Cu in oxides too weakly against divalent Cu and the metal, by about 0.1 eV for each Cu atom in our test against measurement. So it makes Cu₂O unstable against CuO and Cu, though the real one is stable.", "r²SCAN puts Cu's and Ag's filled d levels too high, so such a compound's gap is typically 0.8 to 1.5 eV too narrow, and can close.", "With spin–orbit coupling a gap in r²SCAN is usually too narrow, so it needn't be nearer the real one than the gap without."], "structure": {"cell": {"a": 5.01, "b": 6.052, "c": 6.161, "alpha": 109.45, "beta": 92.08, "gamma": 112.49}, "sites": [["Bi", "1a", 0, 0, 0], ["Cu", "1f", 0.5, 0, 0.5], ["W", "2i", 0.2443, 0.4767, 0.6667], ["O", "2i", 0.0031, 0.254, 0.7759], ["O", "2i", 0.032, 0.6899, 0.6623], ["O", "2i", 0.4608, 0.2968, 0.5227], ["O", "2i", 0.4965, 0.7255, 0.9244]], "relaxed_in": "r²SCAN", "starting_structure": "a measured one from the Crystallography Open Database"}, "values": {"spontaneous_polarisation_μC_per_cm2": 0}, "ground_state": {"method": "r²SCAN", "program": "dft", "energy_above_hull_meV_per_atom": 28, "magnetic_order": "none"}, "notes_on_the_results": {"notes": ["The polar starting structure relaxes into one that isn't polar, and so has nothing to reverse.", "The remaining notes are on the crystal's structure and ground state.", "The crystal's relaxation began in space group P1 with 12 atoms in the primitive cell, and ended within 0.03 Å of the higher symmetry of space group P-1."]}}